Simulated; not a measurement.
{"formula": "FeGa4Al", "space_group": "I4/mcm", "property": "plasma frequency and Fermi velocity", "method": {"name": "r²SCAN", "program": "The DFT code and BoltzTraP2 26.3.1", "known_error": "In our tests on 28 metals, its plasma frequencies missed the measured ones by 13% in the median and were mostly too high, most of all in the magnets Fe and FeSn, at 1.7 and 2.6 times the measured."}, "notes": ["BoltzTraP2 interpolated the bands from 114 irreducible k-points. The sums over the Fermi surface are at 300 K, without spin–orbit coupling. The plasma frequency is Drude's, unscreened. All electrons are taken to have one mean free path λ, which isn't calculated. Correlations that make electrons heavier are left out.", "These are the figures of the magnetic order that is given, and can change much with that order.", "The remaining notes are on the crystal's structure and ground state.", "r²SCAN puts the magnetic metals Cr, Fe and Co too low in energy beside many of their compounds, so one that has been made can seem unstable, most of all where that element is among its competing phases.", "r²SCAN can give a metal moments that are too large, or that the real one lacks, and can choose the wrong order."], "values": {"plasma_frequency_eV": 3.98, "rms_fermi_velocity_1e5_m_per_s": 5.49, "resistivity_times_mean_free_path_1e-16_ohm_m2": 18.8, "lowest_plasma_frequency_eV": 3.5, "highest_plasma_frequency_eV": 4.81, "resistivity_times_mean_free_path_along_best_axis_1e-16_ohm_m2": 14.3, "resistivity_times_mean_free_path_along_worst_axis_1e-16_ohm_m2": 22.3, "spin_polarisation_of_current_percent": 9}, "structure": {"cell": {"a": 6.287, "c": 9.59}, "sites": [["Fe", "4a", 0, 0, 0.25], ["Ga", "16l", 0.1541, 0.6541, 0.1446], ["Al", "4c", 0, 0, 0]], "relaxed_in": "r²SCAN", "starting_structure": "a calculated one from the Alexandria database"}, "ground_state": {"method": "r²SCAN", "program": "dft", "energy_above_hull_meV_per_atom": 49, "magnetic_order": "ferromagnetic"}, "notes_on_the_results": {"notes": ["The plasma frequency is 3.50 eV in the ab plane and 4.81 along c, with a root mean square of 3.98.", "The resistivity times λ is 22.3 × 10⁻¹⁶ Ω m² in the ab plane and 14.3 along c, with a harmonic mean of 18.8.", "The mean plasma frequency is 2.94 eV for the majority spin and 2.68 eV for the minority spin, which add in squares. In these sums the two spins have 0.10 and 0.22 states per eV and atom, with root-mean-square velocities of 7.37 and 4.43 × 10⁵ m/s. With one relaxation time, the current's spin polarisation is 9%, in favour of the majority spin."]}, "run_times": {"this_property": ["r²SCAN single point with band energies, 3 runs (12 atoms, 8×8×8 k-mesh, spin-polarised): from 16 s (bands at 50 k-points) to 46 s (bands at 320 k-points) on 16 vCPUs (AMD EPYC), summing to 84 s.", "BoltzTraP2, band interpolation and Boltzmann transport, 2 runs (12 atoms, 11 bands): 9 s (50 irreducible k-points) and 11 s (114 irreducible k-points) on 4 vCPUs (AMD EPYC).", "Together these used 24 vCPU-minutes."]}}